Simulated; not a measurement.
{"formula": "NbPd2Pt5", "space_group": "I4/mmm", "property": "orbital make-up of the electronic states", "method": {"name": "r²SCAN, with Löwdin's projections of the states", "program": "our DFT code", "known_error": "In our tests on 61 crystals, our DFT code and VASP agreed within 0.05 eV on a centre and 1 point on a share nine times in ten, but another choice of orbitals often changes a share by 10 to 60% of itself, and typically moves a centre by 0.1 eV, or by 0.3 for an early metal's d and 0.7 for a metal's p."}, "notes": ["Our DFT code projects the states on free atoms' orbitals, made orthogonal by Löwdin's method, and our own script averages over energy, so counts and shares are approximate.", "A shell's centre is the mean energy of the middle 80% of its filled states, over all its element's atoms, and its marks are the means around their 10% and 90% points. Its count includes its share of the bonds, so a formally empty shell has one too.", "Energies are from the Fermi level, and states are counted down to −12 eV, or −17 for Nb 4d. A shell may have gaps between its marks, so its centre is a mean and needn't be a level. Weight in a distant band can pull a mark far out, and the centre too.", "Densities of states are of both spins, and are converged to about 5%, except beside narrow peaks and in dips. Those at the Fermi level are averaged over about 0.1 eV, so beside a steep edge they take in its tail.", "The rest of the states lies in shells that aren't named, such as most elements' outer s, or in no orbital, as between the atoms. Most metals' empty p shells aren't projected on, so their neighbours' counts and shares take in part of that weight.", "These states are calculated without spin–orbit coupling, which would split Pt 5d."], "structure": {"cell": {"a": 3.971, "c": 15.639}, "sites": [["Nb", "2a", 0, 0, 0], ["Pd", "4e", 0, 0, 0.253], ["Pt", "2b", 0, 0, 0.5], ["Pt", "8g", 0, 0.5, 0.1216]], "relaxed_in": "r²SCAN", "starting_structure": "a calculated one from the Alexandria database"}, "values": {"filled_shells": {"Nb 4d": {"electrons_per_atom": 4.0, "centre_eV": -4.03, "lower_mark_eV": -6.6, "upper_mark_eV": -1.2}, "Pd 4d": {"electrons_per_atom": 9.3, "centre_eV": -2.57, "lower_mark_eV": -4.9, "upper_mark_eV": -0.7}, "Pt 5d": {"electrons_per_atom": 8.9, "centre_eV": -3.67, "lower_mark_eV": -6.1, "upper_mark_eV": -1.0}}, "states_at_the_fermi_level_per_eV_per_atom": 0.98, "mean_states_per_eV_per_atom_in_ranges_from_the_fermi_level": {"−1.5 to 0 eV": 1.09, "−0.3 to 0 eV": 1.07, "0 to 0.3 eV": 0.63, "0 to 1.5 eV": 0.63}, "shares_at_the_fermi_level_percent": {"Pt 5d": 60, "Pd 4d": 28, "Nb 4d": 6, "the rest": 7}, "states_at_the_fermi_level_per_eV_per_atom_of_its_element": {"Nb 4d": 0.46, "Pd 4d": 1.08, "Pt 5d": 0.94}}, "ground_state": {"method": "r²SCAN", "program": "our DFT code", "energy_above_hull_meV_per_atom": 1, "magnetic_order": "none"}, "notes_on_the_results": {"notes": ["Within 1.5 eV of the Fermi level the density of states, per eV and atom and averaged over about 0.1 eV, is highest (1.42) at −1.45 eV. Within 1.5 eV of the Fermi level it is lowest (0.46) at +1.25 eV."]}, "run_times": {"this_property": ["Our DFT code, r²SCAN single point with density of states (8 atoms, 9×9×9 k-mesh, 17×17×17 k-mesh for the density of states): 21 s on 16 vCPUs (AMD EPYC)."]}}